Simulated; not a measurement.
{"formula": "La6RhSe5", "space_group": "C2/m", "property": "optical response and colour of a metal", "method": {"name": "r²SCAN+rVV10", "program": "dft", "known_error": "In our tests on 21 metals, its reflectance near 633 nm missed the measured one by 4 percentage points in the median, but by 19 to 28 in copper, TiN and AuAl₂, and in an earlier test by 38 in VN."}, "notes": ["The spectrum is that of independent particles, without local fields or spin–orbit coupling. The free electrons' damping isn't calculated, but taken as 0.1 eV. The transitions between bands are smeared by 0.1 eV, and their lifetimes, which would smooth peaks and dips, are left out.", "A reflectance is a flat surface's at normal incidence, and the colour is that of its mirror reflection in daylight. They and ε are means over polarisations. The film is free-standing and has that mean ε, and the sunlight is AM1.5G. The sphere is far smaller than the wavelength, and a value for a range is a mean over photon energy. The dip is the lowest clear local minimum from 390 to 750 nm, and its place is only rough.", "r²SCAN+rVV10 misplaces the f levels of La, so the transitions from or to them are unreliable.", "The lowest plasmon is taken as the first energy at which ε₁ rises through zero with an ε₂ under 2, or under 5 if that zero is sharp. The strongest peak of energy loss can lie far higher. Over 8 eV ε₁ often grazes zero, so the plasmon can be many eV wide, and another zero could have counted. Its energy hasn't been tested against measurement."], "values": {"unscreened_plasma_energy_of_free_electrons_eV": 1.87, "least_unscreened_plasma_energy_over_polarisations_eV": 1.76, "polarisation_of_plasmon_and_onset": "none, as they are those of the mean ε", "lowest_plasmon_eV": 11.61, "interband_onset_eV": null, "reflectance_percent": {"450 nm": 31, "550 nm": 19, "633 nm": 25, "650 nm": 26}, "permittivity_at_633_nm": {"ε1": 1.4, "ε2": 4.6}, "dip_in_reflectance": {"wavelength_nm": 570, "reflectance_percent": 17}, "interband_ε2": {"0.5 eV": 47, "0.75 eV": 38, "1 eV": 26, "1.25 eV": 14, "1.5 eV": 6.1, "2 eV": 4.3, "3 eV": 6.3, "5 eV": 7.5}, "colour_CIELAB": {"L*": 53, "a*": 7, "b*": -15, "C*": 17}, "sunlight_absorbed_by_an_opaque_piece_percent": 57, "daylight_through_a_10_nm_film_percent": 66, "width_of_hyperbolic_range_eV": 0.0, "absorption_of_a_small_sphere_in_water_um2_per_um3": {"400 to 700 nm": 17, "700 to 1350 nm": 15}, "mean_interband_ε2_from_800_to_2500_nm": 25}, "structure": {"cell": {"a": 7.479, "b": 12.859, "c": 7.437, "beta": 109.79}, "sites": [["La", "4i", 0.2416, 0, 0.7529], ["La", "8j", 0.2389, 0.16, 0.2397], ["Rh", "2a", 0, 0, 0], ["Se", "2d", 0, 0.5, 0.5], ["Se", "4g", 0, 0.3341, 0], ["Se", "4h", 0, 0.1735, 0.5]], "relaxed_in": "r²SCAN+rVV10", "starting_structure": "a calculated one from the Alexandria database"}, "ground_state": {"method": "r²SCAN+rVV10", "program": "dft", "energy_above_hull_meV_per_atom": 16, "magnetic_order": "none"}, "notes_on_the_results": {"notes": ["The free electrons' plasma energy is 1.87 eV (1.9 at 31° from a, 1.9 at 11° from c and 1.8 along b). The mean ε₁ first rises through zero at 0.43 eV, but with an ε₂ of 55 that is too damped to count as a plasmon. The lowest zero that is sharp, or has little loss, is the plasmon at 11.61 eV.", "Up to 8 eV, the mean ε₂ of the transitions between bands has local peaks of 7.7 at 2.7 eV and 10 at 5.3 eV. It is already over 1 at 0.3 eV, the lowest energy that is looked at, so no onset is given. A clear window, in which it stays under 1 just above the plasmon, is looked for only where the plasmon lies under 5 eV.", "At 633 nm, depending on the polarisation, the reflectance runs from 22 to 26%, a contrast of 4 points.", "Between 0.5 and 5 eV, a small sphere of it in water absorbs with its most prominent peak at 1.59 eV, where its cross-section for each volume is 34 μm² per μm³ and ε is −2.5 + 3.9i for the polarisation that absorbs most. The sphere's plasmon needs ε₁ near −3.5 and a small ε₂.", "From 0.3 eV, the lowest energy that is looked at, to 0.89 eV, ε₁ is negative for one polarisation and positive for another, and that is the widest of several such stretches. But to count as hyperbolic it has to be larger in size than ε₂ in both, and no such range is 0.05 eV wide. Within that stretch it comes nearest at 0.72 eV, where ε is −14 + 51i along b and 8.9 + 32i at 14° from c."]}, "run_times": {"this_property": ["r²SCAN+rVV10 single point with independent-particle optics (12 atoms, 192 k-points, 251 bands, k·p interpolation between the k-points): 1.9 min on 16 vCPUs (AMD EPYC)."]}}